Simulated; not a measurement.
{"formula": "La3Pt2Cu2Si4", "space_group": "Immm", "property": "plasma frequency and Fermi velocity", "method": {"name": "r²SCAN", "program": "The DFT code and BoltzTraP2 26.3.1", "known_error": "In our tests on 28 metals, its plasma frequencies missed the measured ones by 13% in the median and were mostly too high, most of all in the magnets Fe and FeSn, at 1.7 and 2.6 times the measured."}, "notes": ["BoltzTraP2 interpolated the bands from 1149 irreducible k-points. The sums over the Fermi surface are at 300 K, without spin–orbit coupling. The plasma frequency is Drude's, unscreened. All electrons are taken to have one mean free path λ, which isn't calculated. Correlations that make electrons heavier are left out."], "structure": {"cell": {"a": 4.195, "b": 4.313, "c": 24.218}, "sites": [["La", "2a", 0, 0, 0], ["La", "4j", 0.5, 0, 0.1469], ["Pt", "4i", 0, 0, 0.2481], ["Cu", "4j", 0.5, 0, 0.4032], ["Si", "4i", 0, 0, 0.4499], ["Si", "4j", 0.5, 0, 0.3036]], "relaxed_in": "r²SCAN", "starting_structure": "a calculated one from the Open Quantum Materials Database"}, "values": {"plasma_frequency_eV": 3.36, "rms_fermi_velocity_1e5_m_per_s": 3.7, "resistivity_times_mean_free_path_1e-16_ohm_m2": 17.9, "lowest_plasma_frequency_eV": 2.86, "highest_plasma_frequency_eV": 3.68, "resistivity_times_mean_free_path_along_best_axis_1e-16_ohm_m2": 15.6, "resistivity_times_mean_free_path_along_worst_axis_1e-16_ohm_m2": 25.3}, "ground_state": {"method": "r²SCAN", "program": "dft", "energy_above_hull_meV_per_atom": 87, "magnetic_order": "none"}, "notes_on_the_results": {"notes": ["The plasma frequency is 3.68 eV along a, 3.49 along b and 2.86 along c, with a root mean square of 3.36. On their own k-mesh, these sums have 0.63 states per eV and atom at the Fermi level.", "The resistivity times λ is 15.6 × 10⁻¹⁶ Ω m² along b, 15.6 along a and 25.3 along c, with a harmonic mean of 17.9."]}, "run_times": {"this_property": ["r²SCAN single point with band energies, 7 runs (11 atoms, 200 k-points): from 9 s (bands at 82 k-points) to 58 s (bands at 1,149 k-points) on 16 vCPUs, summing to 2.5 min.", "BoltzTraP2, band interpolation and Boltzmann transport, 4 runs (11 atoms, 6 bands): from 4 s (82 irreducible k-points) to 11 s (1,149 irreducible k-points) on 4 vCPUs (AMD EPYC), summing to 25 s.", "Together these used 41 vCPU-minutes."]}}